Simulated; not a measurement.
{"formula": "KPb2NpCl8", "space_group": "P2/m", "property": "magnetic ground state among collinear orders", "method": {"name": "r²SCAN+rVV10", "program": "dft", "known_error": "On compounds of Ce, Yb and the actinides in our tests, it told rightly whether a magnet has a net moment or is an antiferromagnet in 29 of 41, and gave moments to 30 of 43 that have no magnetic order."}, "notes": ["The moments are spins alone, and a site's is that within a sphere whose radius is about 0.4 of its atom's shortest bond.", "The values with spin–orbit coupling rest on a further run, with no atom moved and the spins started along c. All the others leave it out. A small change in an actinide's spin doesn't show that the coupling matters little.", "A partly filled 5f shell has several states in r²SCAN, and a calculation can end in one that is up to 0.1 eV per atom above the lowest, with another gap and another ranking of the magnetic orders.", "The moments on neptunium are the spins alone, without the orbital moment, which opposes the spin and is usually as large or larger. The real moments on neptunium, and their order, may be quite different, or they may vanish.", "r²SCAN puts the filled 5f levels of neptunium too high and the empty ones too low, so the real gap may be much wider than r²SCAN's, as it was by 1.5 to 2 eV in our tests of three dioxides.", "With spin–orbit coupling a gap in r²SCAN+rVV10 is usually too narrow, so it needn't be nearer the real one than the gap without."], "caution": "Some of these results are doubtful; see the notes after them.", "values": {"magnetic_order": "ferromagnetic", "kind_of_order_is_decided_in_this_method": false, "net_moment_μB_per_formula_unit": 4.0, "magnetisation_T": 0.12, "site_moments_μB": {"Np": 3.68}, "with_spin_orbit": {"sizes_of_spin_moments_μB": {"Np": 3.55}, "net_spin_moment_μB_per_formula_unit": 3.87}, "without_it_on_the_same_k_points": {"sizes_of_spin_moments_μB": {"Np": 3.68}, "net_spin_moment_μB_per_formula_unit": 4.0}, "list_of_orders": [{"order": "spins opposed in none of the Np–Np pairs at 6.54 Å, none at 6.59 Å and all at 8.87 Å", "energy_meV_per_magnetic_atom": -1.8}, {"order": "spins opposed in none of the Np–Np pairs at 6.54 Å, all at 6.59 Å and all at 8.87 Å", "energy_meV_per_magnetic_atom": -1.8}, {"order": "spins opposed in all of the Np–Np pairs at 6.54 Å, all at 6.59 Å and none at 8.87 Å", "energy_meV_per_magnetic_atom": -1.6}, {"order": "spins opposed in all of the Np–Np pairs at 6.54 Å, all at 6.59 Å and all at 8.87 Å", "energy_meV_per_magnetic_atom": -1.6}, {"order": "parallel spins", "energy_meV_per_magnetic_atom": 0}]}, "structure": {"cell": {"a": 6.739, "b": 8.86, "c": 6.327, "beta": 90.33}, "sites": [["K", "1a", 0, 0, 0], ["Pb", "2l", 0.5, 0.2449, 0.5], ["Np", "1b", 0, 0.5, 0], ["Cl", "2m", 0.2575, 0, 0.6104], ["Cl", "2n", 0.2341, 0.5, 0.6419], ["Cl", "4o", 0.2535, 0.275, 0.1265]], "relaxed_in": "r²SCAN+rVV10", "starting_structure": "a calculated one from the Alexandria database"}, "ground_state": {"method": "r²SCAN+rVV10", "program": "dft", "energy_above_hull_meV_per_atom": 90}, "notes_on_the_results": {"notes": ["By their coarse meshes of k-points, the list's energies can be several meV off.", "The magnetic order is undecided, since the lowest states are too close to rank with confidence. One of them has opposed spins and no net moment, and the values are for another.", "This is the lowest state found from 12 collinear starts. The list's distances and energies, per Np, are from rougher runs with fewer k-points, on the structure to which parallel spins first relaxed. The differences below zero are too small for those runs to tell, and the lowest had no final run. The gap depends on the order: in r²SCAN+rVV10 and on the same k-points, another state, with opposed spins and no net moment, has a gap that is 0.06 eV wider. The list leaves out further states, from −1.2 up.", "A run with spin–orbit coupling can settle in several states, so it was started both afresh and from the saved density of a run without the coupling. The start from the density gives the values with the coupling, since it ended 65 meV per Np atom below the fresh start, which had a gap of 1.09 eV. These starts can't rule out a still lower state. Each run that read the density was on the DFT code, and its time includes a repeat of the run that saved it."]}}